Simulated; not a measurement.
{"material": "amorphous C₆₂B₃₈ at 3.042 g/cm³", "nominal_atomic_percent": {"B": 38.0, "C": 62.0}, "how_its_cells_were_made": "Learned potentials (NEPs) cooled 6 melts of about 100 atoms (starting temperature 4500 to 4900 K) at 10 to 160 K/ps, at the stated density. Of several coolings of each, the amorphous one of lowest energy was annealed by the learned potential PET-MAD. The amorphous ones were 6 from NEP89. VASP, in r²SCAN+rVV10 without spin, then relaxed each glass's atoms at 0 K. Springs hindered gas molecules from forming while it was hot. The density is an input. So fast a quench leaves far more dangling bonds than a real film has, and the composition may really crystallise or unmix.", "cell": "Number 6 of 6. One cell's values scatter about the glass's.", "atoms_in_the_cell": {"B": 38, "C": 62}, "structure": {"method": "A learned potential's quench, last relaxed in r²SCAN+rVV10 by our DFT code.", "cubic_cell_side_angstrom": 8.576, "positions_angstrom": {"B": [[8.32, 3.09, 7.59], [6.84, 5.94, 2.38], [1.85, 5.85, 4.53], [4.85, 2.07, 3.68], [7.19, 0.66, 3.88], [2.69, 0.5, 7.54], [8.45, 0.25, 2.7], [8.35, 6.6, 0.04], [3.4, 5.18, 7.96], [7.75, 4.77, 4.12], [2.01, 6.14, 0.28], [5.49, 6.01, 5.15], [1.87, 4.29, 3.73], [6.06, 1.32, 1.53], [1.37, 7.99, 0.63], [1.63, 7.15, 6.58], [6.52, 8.46, 2.43], [3.23, 8.13, 3.85], [7.54, 0.29, 1.2], [1.91, 3.89, 6.39], [7.63, 1.96, 0.78], [5.99, 4.94, 3.86], [5.63, 4.31, 8.31], [3.04, 3.28, 2.39], [4.38, 0.55, 5.64], [5.44, 4.25, 2.22], [7.93, 6.16, 5.99], [7.31, 2.61, 2.95], [6.85, 8.22, 6.58], [1.56, 1.7, 6.6], [6.71, 4.47, 1.09], [2.11, 1.24, 0.9], [0.46, 0.91, 1.19], [0.89, 5.07, 2.22], [4.43, 4.67, 4.54], [8.13, 1.65, 5.17], [3.87, 2.59, 8.53], [1.14, 2.17, 3.39]], "C": [[0.46, 6.17, 7.08], [2.44, 2.04, 8.19], [0.94, 8.19, 5.55], [6.8, 3.51, 4.16], [6.97, 8.12, 4.96], [5.95, 6.77, 0.15], [3.45, 1.86, 3.0], [0.91, 5.38, 8.14], [0.64, 3.96, 8.51], [6.42, 4.6, 7.03], [1.8, 8.5, 4.27], [3.01, 4.97, 6.52], [2.71, 6.23, 5.81], [3.34, 8.03, 2.33], [1.45, 3.03, 7.57], [4.39, 7.91, 4.76], [0.37, 0.82, 6.21], [8.0, 0.44, 7.34], [2.33, 1.45, 4.08], [7.09, 2.8, 5.45], [5.76, 7.37, 4.33], [8.41, 4.68, 5.56], [3.44, 0.9, 1.76], [5.36, 3.6, 3.62], [5.93, 7.1, 7.29], [7.44, 1.79, 7.87], [5.97, 2.13, 6.03], [4.94, 1.12, 7.99], [4.14, 4.12, 0.17], [0.51, 6.69, 3.89], [8.33, 7.32, 5.06], [2.51, 2.01, 5.45], [4.06, 6.82, 5.73], [4.01, 4.3, 1.67], [5.8, 7.14, 2.82], [8.41, 8.21, 0.04], [3.67, 6.82, 8.23], [6.06, 1.34, 3.04], [8.36, 1.66, 3.59], [0.49, 3.83, 1.4], [1.49, 3.37, 2.44], [7.59, 3.82, 6.44], [6.07, 1.76, 7.34], [3.91, 4.06, 5.86], [1.92, 7.47, 2.02], [4.16, 0.27, 7.11], [6.45, 5.91, 6.48], [2.32, 7.61, 8.03], [1.16, 4.33, 5.14], [4.4, 6.92, 2.11], [7.07, 6.03, 0.74], [2.13, 5.99, 1.78], [4.7, 6.89, 0.7], [4.81, 1.92, 5.23], [8.31, 5.68, 3.09], [7.67, 3.31, 1.59], [3.19, 5.13, 3.7], [3.48, 5.61, 2.31], [4.67, 1.39, 0.82], [4.47, 7.34, 7.06], [1.0, 7.87, 3.15], [3.72, 2.72, 5.67]]}}, "density": {"method": "It's an input.", "g_per_cm3": 3.04}, "pressure": {"method": "The static pressure at that density, in r²SCAN+rVV10 by our DFT code.", "known_error": "It was within 1.5 GPa of VASP's in 19 films. It depends on the quench, and isn't a prediction of a deposited film's stress.", "caution": "Some of these results are doubtful; see the notes after them.", "gpa": 25.5, "notes_on_the_results": {"caution": ["At this density the quenched network is strongly compressed, so the values below aren't those of a film that is free of stress."]}}, "thermal_conductivity": {"method": "Calculated by the harmonic theory of Allen and Feldman, in r²SCAN+rVV10 without spin, by our plane-wave PAW DFT code. That relaxed the cell's atoms again at its volume, to 0.003 eV/Å, and found its force constants by perturbation theory, at 500 eV and the k-point (¼, ¼, ¼). They were interpolated to 4×4×4 wavevectors. The long-ranged forces of the Born charges are left out in this cell, where the filled and empty levels at that k-point, which may be a defect's, lie within 0.5 eV, and the levels there are smeared by 0.05 eV. A mode's diffusivity sums its couplings to the others by the heat flux, and we gave that sum's delta function a Gaussian's standard deviation of 2.7 meV, which is four spacings of the lower half of the modes. The modes have Bose–Einstein statistics, and the structure is frozen at every temperature. Anharmonicity, the long free paths of sound waves, any electrons' heat and a film's interfaces are left out.", "known_error": "It failed its check, and can read far too low. For 17 films of silicon nitride, silicon and carbon at room temperature, it gave a median 0.7 of the measured value, and 0.4 to 1.0 for eight in ten. It told them apart no better than one constant does. Hydrogenated silicon came out at a third of the measured value, and a bulk diamond-like carbon at under a tenth. Three carbon films read 0.8 to 1.5 at room temperature, and 0.4 to 0.9 at 100 K.", "cautions": ["Some of these results are doubtful; see the notes after them."], "at_300_k_w_per_m_k": 2.16, "along_x_y_and_z_at_300_k_w_per_m_k": [2.23, 1.88, 2.38], "by_temperature_w_per_m_k": {"100 K": 0.488, "150 K": 0.95, "200 K": 1.41, "250 K": 1.82, "300 K": 2.16, "400 K": 2.67, "500 K": 2.99, "600 K": 3.2}, "notes_on_the_results": {"cautions": ["In this cell, halving or doubling the Gaussian changes the value at 300 K by 12%.", "In this cell, halving or doubling the Gaussian changes the value at 100 K by 37%."]}}, "run_times": ["r²SCAN+rVV10 relaxation, perturbation theory and Allen–Feldman sums in our DFT code (100 atoms): 260 s on 16 vCPUs (AMD EPYC)."]}